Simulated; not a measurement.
{"material": "amorphous SiO₂/largely crystalline HfO₂ with an oxide layer of 75% Zr and 25% Ge", "family": "dipole layers between amorphous silica and largely crystalline hafnia", "design": {"dopant": "Zr", "codopant": "Ge", "share": 25}, "added_cations_1e14_per_cm2": {"Ge": 1.81, "Zr": 5.44}, "method": "Learned potentials made this structure. NEP89 quenched the two films, and PET-MAD relaxed them, and then, with every mass set to 25 u, melted the middle of the stack at 5000 K, held it at 3200 K for 4.5 ps, cooled it to 1400 K in 9 ps and then to 100 K, and relaxed it. r²SCAN at 500 eV (PAW, Γ point, dipole correction) then relaxed it for up to 12 steps, towards 0.12 eV/Å. Atoms tagged 0 stayed where the potentials put them, and those tagged 2 moved as one body. The undoped stacks' and crystalline oxides' values were calculated beforehand in the DFT code, with the same PAW files. A threshold shift is the vacuum step of a blank, which is the same stack with a layer of HfO₂, less this stack's.", "check_against_measurements": "This method missed its check: for six elements, differences between mean shifts were 0.32 V off, where 0.25 was allowed and predicting no change gives 0.44. That supports a large change's direction, and not its size. The other quantities are unchecked. No measured shift was compared for Ge. No measured shift was compared for Zr.", "limits": "There is no silicon channel, gate metal or fixed charge, and the layer was put at the interface by hand. The potentials have no explicit long-range electrostatics. PET-MAD's energies favour large dipoles more than r²SCAN's do, so it probably exaggerates differences between layers. The slab's free faces can set its gap. The melt's height is fixed by an assumed volume for each oxide, which the added thickness mostly repeats.", "note": "This is one small glass. Its step scatters from glass to glass by 0.6 to 1.2 V, depending on the layer, so only the mean of many is a prediction. A state's shares are as the DFT code divides it among the atoms, and another division would give other shares.", "zero_of_the_shifts": "The blank only adds HfO₂ to HfO₂, which should shift nothing, yet its vacuum step lies 0.26 ± 0.05 V from that of the stack with no layer, for an unknown cause. So the zero of these shifts is unsure by about that much, and those from the blank were mostly more negative than the measured ones. This layer's mean shift is negative from the blank and positive from the stack with no layer, so the calculation doesn't show which way it moves a threshold.", "threshold_shift_of_all_cells_V": {"mean": -0.097, "standard_error": 0.07, "cells": 127, "mean_from_the_stack_with_no_layer": 0.168}, "r2SCAN": {"vacuum_step_hafnia_less_silica_eV": -1.75, "slab_gap_eV": 4.317, "highest_filled_state_shares": {"O": 0.94, "Si": 0.01, "Hf": 0.03, "Zr": 0.02, "Ge": 0.0}, "lowest_empty_state_shares": {"O": 0.37, "Si": 0.01, "Hf": 0.3, "Zr": 0.32, "Ge": 0.0}, "threshold_shift_V": -0.635, "largest_force_left_eV_per_angstrom": 0.093, "dopants": {"Ge": {"effective_coordination_number": 3.87, "oxygen_bond_angstrom": 1.756, "share_of_its_oxygens_on_Si": 0.5, "share_of_its_oxygens_on_Hf": 0.38}, "Zr": {"effective_coordination_number": 5.37, "oxygen_bond_angstrom": 2.08, "share_of_its_oxygens_on_Si": 0.42, "share_of_its_oxygens_on_Hf": 0.5}}, "Si_O_Si_bridges": 40, "oxygens_on_one_Si": 16, "O_O_bonds": 0}, "structure_from_the_learned_potentials": {"cell_angstrom": [10.5, 10.5, 29.0], "elements": "O Si Si Si O O O Si O O O Si Si O Si O Si Si Si O Si O O Si O O O Si Si O O O O O Si O O Si O O Si O O O O Si O O Si O O O O Si O Si O O O Si Si O O Si O O O O O O O O Hf O O Hf O O O O Hf O O Hf Hf O Hf O O O Hf O Hf O O O O O Hf O Hf O O O Hf O O Hf O O Hf Hf O O Hf O O O O Hf Hf O O O O Hf O Hf O O Hf O O O Hf O O O Hf O Hf O O Hf Zr Zr O O Zr Ge O O O O O O O O Ge O Zr O O O O Zr Zr O", "tags": "111000111110010001101110010110011100010110000011001010110000011100100001212122111212211222111112212121112212111121222211221111222212112222221121111111111111111111111111", "positions_angstrom": [[2.984, 3.428, 12.239], [4.25, 3.999, 11.367], [6.323, 7.509, 9.129], [1.159, 3.825, 5.886], [6.919, 7.622, 5.902], [6.469, 1.469, 6.123], [10.108, 4.181, 9.828], [8.875, 3.638, 10.735], [9.698, 2.307, 16.328], [7.795, 0.587, 11.164], [3.078, 3.54, 14.898], [8.874, 3.632, 6.211], [10.361, 4.846, 8.387], [2.216, 7.921, 11.752], [3.841, 4.795, 5.69], [1.033, 4.197, 7.473], [7.846, 0.888, 6.8], [7.212, 1.293, 9.782], [4.701, 10.133, 9.773], [4.77, 3.497, 5.291], [6.233, 7.266, 12.18], [9.985, 0.845, 10.007], [10.152, 0.399, 12.772], [8.081, 8.376, 6.785], [1.217, 0.791, 8.123], [8.271, 4.749, 11.699], [1.856, 8.238, 7.303], [4.347, 2.844, 15.541], [0.59, 10.419, 9.325], [8.982, 2.022, 6.505], [10.392, 9.069, 8.755], [4.703, 7.762, 12.565], [5.541, 8.79, 9.678], [7.222, 8.44, 12.728], [2.26, 1.358, 7.02], [3.602, 4.779, 7.289], [3.718, 9.927, 8.513], [9.369, 0.948, 11.49], [2.317, 4.683, 5.097], [7.727, 2.845, 9.867], [2.267, 4.016, 13.578], [7.567, 8.204, 8.345], [1.594, 2.268, 5.871], [10.159, 4.002, 5.26], [4.715, 6.122, 5.368], [6.066, 3.047, 6.174], [4.002, 5.608, 11.239], [5.615, 0.975, 9.759], [0.318, 7.854, 7.779], [0.245, 6.421, 8.552], [1.526, 10.062, 10.58], [8.157, 9.908, 6.244], [0.812, 3.34, 13.777], [4.162, 3.597, 8.231], [9.453, 2.551, 11.822], [7.357, 8.981, 14.269], [7.372, 3.883, 5.649], [3.384, 2.216, 7.832], [7.768, 0.681, 8.386], [3.17, 9.232, 7.137], [5.41, 7.195, 6.378], [4.1, 3.623, 9.812], [6.575, 6.817, 10.603], [2.526, 9.532, 11.717], [5.585, 6.609, 7.893], [2.811, 0.039, 6.243], [3.943, 10.11, 11.19], [9.612, 7.793, 6.658], [8.996, 4.578, 7.534], [4.389, 8.449, 6.446], [5.712, 3.369, 7.746], [4.258, 1.211, 15.243], [4.184, 0.049, 23.474], [1.961, 7.114, 18.227], [5.657, 0.05, 22.089], [3.154, 0.075, 19.709], [2.892, 8.807, 23.846], [8.177, 7.049, 21.895], [8.159, 10.406, 14.368], [8.105, 2.474, 14.26], [0.393, 1.589, 17.785], [8.18, 3.55, 21.896], [9.855, 7.172, 18.096], [4.185, 3.55, 23.477], [6.769, 5.303, 22.381], [6.988, 8.663, 20.315], [0.454, 5.335, 18.419], [5.652, 7.051, 22.087], [0.086, 1.799, 23.897], [0.085, 8.801, 23.9], [5.856, 1.644, 18.457], [4.138, 4.955, 19.481], [8.217, 3.791, 19.731], [7.066, 1.84, 20.223], [1.382, 3.45, 18.257], [2.931, 0.051, 21.888], [5.332, 8.799, 23.902], [1.776, 8.795, 20.219], [9.437, 3.55, 23.477], [4.263, 8.804, 20.074], [1.518, 5.304, 22.375], [1.744, 1.676, 20.251], [9.563, 8.855, 20.073], [9.487, 2.068, 19.274], [1.522, 1.802, 22.374], [0.401, 7.053, 22.084], [5.786, 3.24, 14.845], [6.772, 1.8, 22.382], [7.098, 10.48, 18.492], [8.439, 4.93, 15.002], [8.421, 6.48, 16.485], [8.394, 7.085, 19.798], [5.657, 3.551, 22.09], [7.068, 5.419, 20.228], [1.521, 8.802, 22.372], [0.406, 0.052, 22.083], [0.083, 5.301, 23.9], [5.33, 5.301, 23.903], [9.615, 5.338, 19.993], [2.791, 3.422, 19.803], [9.434, 7.051, 23.477], [8.183, 0.044, 21.896], [1.756, 5.332, 20.175], [1.122, 0.837, 15.571], [6.775, 3.518, 18.271], [8.557, 0.224, 19.762], [2.929, 3.552, 21.893], [9.439, 0.048, 23.476], [8.143, 5.303, 23.85], [8.146, 1.802, 23.851], [0.503, 8.832, 18.663], [2.889, 5.306, 23.846], [4.465, 3.113, 17.151], [4.22, 1.946, 19.689], [6.77, 8.8, 22.38], [2.925, 7.06, 21.891], [0.404, 3.553, 22.084], [2.893, 1.803, 23.845], [4.182, 7.052, 23.475], [5.333, 1.8, 23.903], [3.308, 6.968, 19.801], [9.816, 10.369, 18.086], [8.143, 8.8, 23.853], [5.096, 5.14, 17.668], [7.152, 4.29, 13.262], [10.131, 1.817, 14.251], [6.854, 1.59, 16.575], [2.429, 10.077, 13.254], [5.82, 8.802, 18.677], [3.302, 6.712, 12.368], [2.406, 5.683, 13.523], [5.904, 9.569, 14.798], [6.396, 6.046, 13.221], [7.388, 7.491, 18.055], [4.762, 7.074, 18.342], [5.63, 3.556, 12.061], [4.604, 10.45, 18.156], [2.427, 8.357, 15.777], [2.288, 6.725, 16.396], [9.093, 4.582, 17.702], [7.932, 3.465, 16.318], [1.827, 10.486, 18.14], [8.071, 7.898, 15.226], [6.722, 5.439, 16.626], [0.804, 5.812, 16.359], [6.516, 1.042, 14.758], [2.704, 10.261, 15.15], [3.699, 5.735, 16.372]]}, "structure_after_r2SCAN": {"cell_angstrom": [10.5, 10.5, 29.0], "elements": "O Si Si Si O O O Si O O O Si Si O Si O Si Si Si O Si O O Si O O O Si Si O O O O O Si O O Si O O Si O O O O Si O O Si O O O O Si O Si O O O Si Si O O Si O O O O O O O O Hf O O Hf O O O O Hf O O Hf Hf O Hf O O O Hf O Hf O O O O O Hf O Hf O O O Hf O O Hf O O Hf Hf O O Hf O O O O Hf Hf O O O O Hf O Hf O O Hf O O O Hf O O O Hf O Hf O O Hf Zr Zr O O Zr Ge O O O O O O O O Ge O Zr O O O O Zr Zr O", "tags": "111000111110010001101110010110011100010110000011001010110000011100100001212122111212211222111112212121112212111121222211221111222212112222221121111111111111111111111111", "positions_angstrom": [[2.804, 3.578, 12.176], [4.05, 4.168, 11.301], [6.298, 7.539, 9.112], [1.159, 3.825, 5.886], [6.919, 7.622, 5.902], [6.469, 1.469, 6.123], [10.12, 4.154, 9.818], [8.842, 3.651, 10.68], [9.506, 2.46, 16.063], [7.74, 0.6, 11.108], [2.818, 3.593, 14.809], [8.874, 3.632, 6.211], [10.361, 4.846, 8.387], [2.101, 8.104, 11.804], [3.841, 4.795, 5.69], [1.033, 4.197, 7.473], [7.846, 0.888, 6.8], [7.167, 1.32, 9.739], [4.689, 10.174, 9.765], [4.77, 3.497, 5.291], [6.15, 7.408, 12.118], [9.928, 0.864, 9.933], [10.135, 0.412, 12.672], [8.081, 8.376, 6.785], [1.217, 0.791, 8.123], [8.223, 4.805, 11.574], [1.856, 8.238, 7.303], [4.153, 2.969, 15.396], [0.567, 10.44, 9.306], [8.982, 2.022, 6.505], [10.392, 9.069, 8.755], [4.607, 7.838, 12.504], [5.578, 8.86, 9.672], [7.113, 8.644, 12.551], [2.26, 1.358, 7.02], [3.602, 4.779, 7.289], [3.718, 9.927, 8.513], [9.317, 0.929, 11.409], [2.317, 4.683, 5.097], [7.687, 2.867, 9.828], [2.059, 4.161, 13.499], [7.567, 8.204, 8.345], [1.594, 2.268, 5.871], [10.159, 4.002, 5.26], [4.715, 6.122, 5.368], [6.066, 3.047, 6.174], [3.734, 5.757, 11.106], [5.57, 1.039, 9.716], [0.318, 7.854, 7.779], [0.245, 6.421, 8.552], [1.525, 10.208, 10.562], [8.157, 9.908, 6.244], [0.577, 3.553, 13.624], [4.162, 3.597, 8.231], [9.374, 2.542, 11.774], [7.36, 9.186, 14.079], [7.372, 3.883, 5.649], [3.384, 2.216, 7.832], [7.768, 0.681, 8.386], [3.17, 9.232, 7.137], [5.41, 7.195, 6.378], [3.988, 3.677, 9.788], [6.483, 6.836, 10.584], [2.489, 9.696, 11.734], [5.585, 6.609, 7.893], [2.811, 0.039, 6.243], [3.943, 10.177, 11.188], [9.612, 7.793, 6.658], [8.996, 4.578, 7.534], [4.389, 8.449, 6.446], [5.712, 3.369, 7.746], [4.121, 1.336, 15.107], [4.084, 0.183, 23.086], [1.878, 7.194, 17.872], [5.556, 0.184, 21.701], [3.064, 0.183, 19.321], [2.791, 8.941, 23.458], [8.076, 7.183, 21.507], [8.058, 10.668, 14.112], [7.866, 2.658, 14.03], [0.316, 1.744, 17.416], [8.079, 3.684, 21.508], [9.783, 7.288, 17.753], [4.084, 3.684, 23.089], [6.668, 5.437, 21.993], [6.886, 8.771, 19.94], [0.373, 5.441, 18.094], [5.551, 7.185, 21.699], [-0.015, 1.934, 23.509], [-0.016, 8.935, 23.512], [5.76, 1.774, 18.173], [4.063, 5.107, 19.174], [8.14, 3.943, 19.37], [6.988, 1.98, 19.87], [1.302, 3.583, 17.883], [2.83, 0.185, 21.501], [5.232, 8.933, 23.514], [1.678, 8.955, 19.818], [9.336, 3.684, 23.09], [4.173, 8.936, 19.689], [1.417, 5.438, 21.987], [1.637, 1.788, 19.817], [9.48, 8.986, 19.69], [9.381, 2.226, 18.924], [1.421, 1.936, 21.986], [0.3, 7.187, 21.696], [5.567, 3.43, 14.712], [6.671, 1.934, 21.994], [7.027, 10.614, 18.162], [8.38, 5.061, 14.744], [8.394, 6.622, 16.143], [8.303, 7.228, 19.426], [5.556, 3.685, 21.702], [6.967, 5.572, 19.838], [1.42, 8.936, 21.985], [0.305, 0.186, 21.696], [-0.018, 5.436, 23.512], [5.229, 5.435, 23.515], [9.534, 5.483, 19.67], [2.742, 3.536, 19.399], [9.334, 7.185, 23.089], [8.082, 0.178, 21.509], [1.67, 5.437, 19.808], [0.935, 1.074, 15.358], [6.633, 3.672, 17.955], [8.496, 0.376, 19.399], [2.828, 3.686, 21.505], [9.339, 0.182, 23.088], [8.042, 5.437, 23.463], [8.045, 1.936, 23.464], [0.414, 8.945, 18.273], [2.788, 5.44, 23.458], [4.262, 3.233, 17.012], [4.142, 2.026, 19.431], [6.669, 8.935, 21.992], [2.824, 7.194, 21.503], [0.303, 3.687, 21.697], [2.792, 1.937, 23.458], [4.081, 7.186, 23.087], [5.232, 1.934, 23.515], [3.23, 7.09, 19.428], [9.776, 10.527, 17.759], [8.042, 8.934, 23.465], [5.037, 5.289, 17.363], [7.016, 4.45, 13.086], [9.928, 1.971, 14.022], [6.723, 1.739, 16.311], [2.405, 10.303, 13.237], [5.747, 8.935, 18.292], [3.17, 6.85, 12.318], [2.287, 5.827, 13.499], [5.922, 9.686, 14.722], [6.383, 6.256, 13.211], [7.328, 7.66, 17.679], [4.694, 7.201, 17.991], [5.45, 3.783, 11.973], [4.524, 10.593, 17.792], [2.246, 8.448, 15.494], [2.168, 6.785, 16.021], [8.98, 4.717, 17.416], [7.769, 3.632, 16.055], [1.815, 10.576, 17.638], [8.212, 8.122, 14.936], [6.656, 5.614, 16.323], [0.664, 5.902, 16.02], [6.326, 1.195, 14.52], [2.523, 10.43, 15.168], [3.612, 5.839, 16.068]]}, "run_times": ["melt and quench of 2 cells with the learned potential PET-MAD, 64 runs (168 atoms): 2,061 to 4,903 s each on 4 vCPUs (AMD EPYC, Intel Xeon).", "r²SCAN relaxation, 128 runs (168 atoms): 101 to 600 s each on 16 vCPUs (AMD EPYC, Intel Xeon).", "HSE06 single point, 4 runs (168 atoms): 434 to 776 s each on 16 vCPUs (AMD EPYC, Intel Xeon)."]}